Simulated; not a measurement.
{"formula": "MgPd3Al9", "space_group": "C2/m", "property": "electric field gradients and quadrupole couplings", "method": {"name": "r²SCAN", "program": "our DFT code", "known_error": "In our tests on 74 crystals, 83 quadrupole couplings of various elements lay typically 10% from the measured ones, and within 25% four times in five, though small ones can be far off."}, "notes": ["The gradients are for atoms at rest. Vzz is the tensor's principal value of largest size. A coupling is the size of eQVzz/h, for the isotope's tabulated quadrupole moment Q (Stone, IAEA, INDC(NDS)-0833, 2021). A site's number counts its element's sites in the structure's order."], "caution": "Some of these results are doubtful; see the notes after them.", "values": {"sites": {"Mg": {"Vzz_1e21_V_per_m2": 0.29, "asymmetry": 0.27, "isotope": "25Mg", "quadrupole_coupling_size_MHz": 1.41, "highest_NQR_line_MHz": 0.418}, "Pd1": {"Vzz_1e21_V_per_m2": 2.65, "asymmetry": 0.01, "isotope": "105Pd", "quadrupole_coupling_size_MHz": 42.3, "highest_NQR_line_MHz": 12.7}, "Pd2": {"Vzz_1e21_V_per_m2": -8.31, "asymmetry": 0.23, "isotope": "105Pd", "quadrupole_coupling_size_MHz": 133, "highest_NQR_line_MHz": 39.4}, "Al1": {"Vzz_1e21_V_per_m2": 0.66, "asymmetry": 0.44, "Vzz_axis": "along c", "isotope": "27Al", "quadrupole_coupling_size_MHz": 2.33, "highest_NQR_line_MHz": 0.675}, "Al2": {"Vzz_1e21_V_per_m2": 1.94, "asymmetry": 0.95, "Vzz_axis": "at 82° to its shortest bond (to Pd)", "isotope": "27Al", "quadrupole_coupling_size_MHz": 6.86, "highest_NQR_line_MHz": 1.83}, "Al3": {"Vzz_1e21_V_per_m2": 1.53, "asymmetry": 0.56, "Vzz_axis": "at 66° to its shortest bond (to Pd)", "isotope": "27Al", "quadrupole_coupling_size_MHz": 5.41, "highest_NQR_line_MHz": 1.54}}}, "structure": {"cell": {"a": 5.283, "b": 12.541, "c": 6.798, "beta": 112.04}, "sites": [["Mg", "2a", 0, 0, 0], ["Pd", "2d", 0, 0.5, 0.5], ["Pd", "4e", 0.25, 0.25, 0], ["Al", "2c", 0, 0, 0.5], ["Al", "8j", 0.1044, 0.3898, 0.2146], ["Al", "8j", 0.1709, 0.1764, 0.3434]], "relaxed_in": "r²SCAN", "starting_structure": "a calculated one from the Alexandria database"}, "ground_state": {"method": "r²SCAN", "program": "our DFT code", "energy_above_hull_meV_per_atom": 67, "magnetic_order": "none"}, "notes_on_the_results": {"notes": ["By Löwdin's projections, Al1's p orbital along the axis of Vzz holds 0.85 electrons, and the two across it 0.76 each on average; Al2's p orbital along the axis of Vzz holds 0.71 electrons, and the two across it 0.82 each on average; Al3's p orbital along the axis of Vzz holds 0.66 electrons, and the two across it 0.78 each on average. These counts move charge from anions to cations, so they compare only between sites with like neighbours, and to about 0.03 electron. In our tests an imbalance of under 0.2 electron followed the gradient poorly.", "The gradient at Pd1 and Pd2 is what is left of large parts that cancel. In our repeats of gradients over 0.3 × 10²¹ V/m² that passed our other checks, our DFT code's and VASP's sizes differed by over a quarter at 3 of 36 sites of Pd and 12 of 55 of Pt.", "At Mg, Pd1 and Pd2, a coarser mesh of k-points may change the gradient by up to a quarter, or by 0.04 × 10²¹ V/m² where it is small.", "Where the asymmetry is near 1, Vzz's sign and axis say little."]}, "run_times": {"this_property": ["Our DFT code, r²SCAN single point with electric field gradients, 2 runs (13 atoms): 11 s (450 k-points) and 15 s (900 k-points) on 16 vCPUs (AMD EPYC).", "Our DFT code, r²SCAN single point (13 atoms, 450 k-points): 14 s on 16 vCPUs (AMD EPYC).", "Together these used 11 vCPU-minutes."]}}